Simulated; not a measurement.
{"material": "amorphous Hf₃₂La₃₀Si₂₂Al₁₆ oxide", "nominal_atomic_percent": {"Al": 5.78, "Hf": 11.55, "La": 10.83, "O": 63.9, "Si": 7.94}, "how_its_cells_were_made": "The learned potential PET-MAD-S 1.6 cooled 6 melts of about 100 atoms (starting temperature 4000 to 4500 K) at 88 to 99 K/ps, with its pressure corrected to DFT's, to 45% of their starting temperature, and then to 300 K in a few ps. VASP, in r²SCAN+rVV10 without spin, then relaxed each glass's atoms and volume at 0 K. Springs kept the hot anions from pairing. So fast a quench leaves more disorder than a real glass has, and the composition may really crystallise or unmix.", "cell": "Number 2 of 6. One cell's values scatter about the glass's.", "atoms_in_the_cell": {"Al": 5, "Hf": 12, "La": 11, "O": 64, "Si": 8}, "structure": {"method": "A learned potential's quench, last relaxed in r²SCAN+rVV10 by our DFT code.", "cubic_cell_side_angstrom": 11.045, "positions_angstrom": {"Al": [[0.59, 5.21, 11.02], [4.48, 10.77, 4.52], [2.85, 10.07, 2.23], [10.61, 10.19, 7.78], [10.37, 7.26, 1.15]], "Hf": [[4.81, 7.57, 0.24], [10.85, 8.82, 3.72], [2.45, 8.9, 5.61], [6.23, 0.44, 1.72], [8.07, 8.93, 1.92], [6.29, 5.96, 2.62], [8.17, 5.71, 10.69], [2.87, 5.65, 8.67], [10.84, 3.34, 5.59], [1.71, 2.38, 1.46], [6.75, 6.56, 8.01], [7.44, 5.16, 5.32]], "La": [[8.75, 3.34, 1.92], [3.14, 10.95, 10.11], [10.36, 0.05, 0.19], [6.82, 10.4, 9.39], [2.45, 6.67, 2.59], [4.92, 2.85, 7.52], [6.99, 8.94, 5.24], [0.94, 2.54, 8.95], [8.39, 1.49, 7.08], [10.27, 6.58, 7.04], [4.54, 3.93, 0.16]], "O": [[1.39, 9.46, 10.2], [5.29, 4.58, 3.76], [9.56, 1.9, 4.83], [6.31, 4.93, 7.05], [1.8, 0.24, 1.43], [4.29, 11.01, 2.78], [4.51, 6.82, 7.98], [3.29, 4.78, 6.78], [3.38, 9.2, 7.41], [2.95, 0.05, 5.37], [1.06, 10.41, 6.78], [2.71, 4.46, 4.18], [0.99, 4.85, 9.35], [4.48, 2.44, 4.8], [10.05, 5.39, 0.74], [0.43, 2.4, 3.28], [4.48, 6.02, 1.66], [6.39, 6.72, 10.06], [10.22, 2.99, 7.39], [6.86, 10.1, 3.03], [4.64, 8.93, 9.66], [9.44, 1.06, 2.27], [7.82, 10.41, 0.59], [3.63, 2.94, 2.3], [6.55, 2.0, 3.08], [8.59, 6.04, 8.78], [2.85, 1.11, 7.93], [6.26, 3.25, 9.49], [9.37, 4.79, 5.63], [8.68, 7.42, 0.62], [6.5, 6.81, 4.42], [2.74, 6.87, 5.12], [2.82, 2.13, 10.85], [0.21, 7.03, 2.66], [7.92, 4.89, 3.36], [6.35, 7.8, 1.63], [3.6, 3.86, 9.12], [3.54, 6.24, 10.43], [0.12, 2.3, 0.25], [0.52, 7.11, 10.82], [8.67, 3.68, 10.49], [6.15, 8.63, 7.62], [1.57, 7.28, 8.39], [6.14, 0.87, 7.95], [8.87, 8.49, 3.79], [4.47, 9.07, 4.92], [0.89, 5.1, 5.91], [7.03, 2.09, 0.65], [8.28, 1.3, 9.53], [2.01, 9.1, 3.5], [10.5, 8.63, 8.7], [5.23, 0.07, 0.04], [8.0, 6.97, 6.43], [6.88, 4.88, 0.97], [0.39, 8.18, 5.53], [8.99, 10.34, 7.08], [10.93, 10.79, 4.01], [1.72, 4.56, 1.15], [6.96, 2.92, 5.59], [10.88, 0.44, 8.95], [1.31, 2.06, 6.15], [5.97, 0.45, 5.17], [10.23, 9.1, 1.59], [3.44, 8.7, 1.24]], "Si": [[6.1, 1.98, 4.6], [10.38, 1.18, 3.59], [2.04, 0.68, 6.56], [4.57, 8.42, 8.1], [4.03, 3.6, 3.71], [2.45, 5.34, 5.56], [7.53, 2.56, 10.22], [0.81, 8.15, 9.53]]}}, "density": {"method": "The volume that VASP's r²SCAN+rVV10 gave after the learned potential's quench.", "known_error": "It was 4% from the measured density (root mean square) in 45 oxide glasses and dense films.", "g_per_cm3": 6.23}, "thermal_conductivity": {"method": "Calculated by the harmonic theory of Allen and Feldman, in r²SCAN+rVV10 without spin, by our plane-wave PAW DFT code. That relaxed the cell's atoms again at its volume, to 0.003 eV/Å, and found its force constants by perturbation theory, at 500 eV and Γ. They were interpolated to 4×4×4 wavevectors, with the long-ranged forces of the Born charges. A mode's diffusivity sums its couplings to the others by the heat flux, and we gave that sum's delta function a Gaussian's standard deviation of 1.1 meV, which is four spacings of the lower half of the modes. The modes have Bose–Einstein statistics, and the structure is frozen at every temperature. Anharmonicity, the long free paths of sound waves, any electrons' heat and a film's interfaces are left out.", "known_error": "It usually reads low, and it failed its check on films. For about 55 bulk oxide glasses at room temperature, it gave a median 0.8 of the measured value, and 0.65 to 1.1 for eight in ten. About a quarter of those were measured as diffusivities, which we multiplied by our own heat capacities. For 19 oxide and nitride films the median was 0.8 too, but that range was 0.5 to 1.6, and it predicted the changes between one laboratory's films no better than assuming none. In–Zn and In–Ga–Zn oxides read 0.45 to 0.75, and no oxide of Hf or Zr could be checked. Other temperatures are nearly unchecked, and the cold values can be much lower still, as Si₃N₄'s was at 100 K.", "at_300_k_w_per_m_k": 0.681, "along_x_y_and_z_at_300_k_w_per_m_k": [0.664, 0.647, 0.732], "by_temperature_w_per_m_k": {"100 K": 0.351, "150 K": 0.477, "200 K": 0.569, "250 K": 0.635, "300 K": 0.681, "400 K": 0.74, "500 K": 0.774, "600 K": 0.794}}, "dielectric_response": {"method": "Perturbation theory in r²SCAN+rVV10 by our DFT code, on a shifted 2×2×2 mesh, with the ions' part from the harmonic modes at Γ. One soft mode can dominate that part in a cell.", "known_error": "These weren't themselves checked against measurements. In 356 oxide cells both constants were a median 2% above those of a method in VASP, whose static constant erred by about 25% against measured oxides. That one was 1.6 to 1.8 times too high for five of nine films with much La or Zr, and only 0.4 to 0.6 of the four highest measured constants, those of Nb₂O₅, SrTa₂O₆, LaLuO₃ and a bismuth borate.", "electronic_dielectric_constant": 3.64, "static_dielectric_constant": 15.5, "mean_born_charges_e": {"Al": 2.81, "Hf": 4.74, "La": 4.1, "O": -2.23, "Si": 3.33}}, "run_times": ["r²SCAN+rVV10 relaxation, perturbation theory with a field and Allen–Feldman sums in our DFT code (100 atoms): 640 s on 16 vCPUs (AMD EPYC)."]}